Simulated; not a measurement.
{"subject": "A step of wet etching: the Si–Si bond of SiH₂F–SiH₃, attacked in water by F⁻, with 3 further water molecules", "context": "The cluster is a free molecule that stands for one site of silicon, with no lattice to hold it. The etchant is met in ammonium fluoride and buffered HF. Clusters and etchants are crossed systematically, so this needn't be a workable etch, and one step's rate isn't a film's etch rate.", "cluster_smiles": "F[SiH2:1][SiH3:2]", "etchant_smiles": "[F-:3]", "numbered_atoms": "1 is the centre, 2 leaves it, and 3 or an atom like it attacks. Protons on N, O, S and halogens are free to move, so the names are of the starting forms.", "total_charge": -1, "method": {"search": "A learned potential (OrbMol-v2), with a correction for the solvent that we fitted to DFT, searched at random for the complexes, intermediates and saddles, with protons passing directly or by way of the other molecules. It kept only paths on which the named etchant breaks the named bond, though a water may bind the centre too, and which leave the cluster's other bonds whole. So an attack by another of the molecules, on another bond or on a capping group may be faster. Most of that search ran on a quicker network that we taught to copy the potential, which then refined the lowest. All structures are closed shells, so no path by way of radicals, or of the solid's own electrons and holes, was searched.", "structures_and_vibrations": "B3LYP-D4 in PySCF, in a C-PCM continuum of water with SMD's radii (but at least 2 Å for metals), then converged the lowest candidates, followed each saddle downhill to both its ends by relaxations in short steps, and gave the vibrations, by differences of its forces. Its basis is def2-SVP on H to F, and def2-TZVP on heavier atoms without the main groups' f functions, with diffuse functions on N, chalcogens and halogens. Every structure, vibration and energy here is from DFT or beyond. ", "energies": "Final energies are single points by PySCF, in the def2-TZVPD basis with density fitting, in SMD's continuum of water at 25 °C, with SMD18's radii for Br and I and at least 2 Å for each metal. Elements past Kr have def2's scalar-relativistic core potentials, and there is no other relativity, no spin–orbit coupling and no counterpoise correction. The second continuum is C-PCM, with 1.2 times the van der Waals radii (1.32 Å for H, and at least 2.4 Å for metals) and no surface tensions. The values in a vacuum are on the same structures. There most ions with two or more negative charges don't bind their last electrons, which only the basis holds in. CCSD(T) is a composite estimate of its basis limit in a vacuum, with ωB97M-V's solvation energy added: Hartree–Fock in quadruple zeta, MP2's correlation extrapolated from triple and quadruple zeta (both by PySCF), and Psi4's DLPNO-CCSD(T) less its local MP2 in triple zeta, with its normal cut-offs, but for a tight one on pairs and looser ones on triples. The bases are jun-cc-pV(n+d)Z for H, B to F and Al to Cl, cc-pwCVnZ for the d block, and aug-cc-pwCVnZ less its highest diffuse shell for the heavier p block, with core potentials from Cu on. The d block's outer cores and the heavier p block's d shells are correlated, and other cores are frozen. On 14 small reactions of ours, the local approximation was 0.014 eV (0.6% of their mean size) from canonical CCSD(T) on average, and at most 0.04 eV (3%), and bound every complex a little too weakly.", "charges_and_bond_orders": "Charges, Wiberg's bond orders (both in intrinsic atomic orbitals) and frontier levels are ωB97M-V's in SMD. Atoms are numbered by their lines in that point's own structure, and angles are in degrees.", "free_energies": "A free energy adds to each method's energy the zero-point and thermal terms of a rigid rotor and harmonic oscillator, with Grimme's free-rotor entropy for soft modes, at 1 mol/L. Each state is the lowest arrangement that was found for it, with no symmetry number or entropy of conformers, so values are for one bond. Changes of conformer and of hydrogen bonds, the moves of protons away from an intermediate's centre or within the reactants' and products' complexes, and a metal's uptake of water are all taken to be fast.", "barriers_and_rates": "The barrier is the largest rise in free energy along the path, from the separate reactants, their complex, or any intermediate that is reached before that rise's top. B3LYP-D4, with estimated thermal terms, judges which minima off the path are so reached. But where such a minimum seemed deep enough to raise the barrier, and its way in lay within about 30 kJ/mol of that top, ωB97M-V at 25 °C settles it for all methods. Every method's barrier is along the path that is lowest by ωB97M-V, which needn't be its own lowest. Rates are Eyring's, with no tunnelling or recrossing. The continuum is that of pure water at 25 °C at every temperature, which is a rough stand-in for a hot or concentrated bath, and its own entropy is counted in the energy. Bringing molecules together costs a gas's entropy here, so a barrier from the separate reactants probably grows too fast with temperature, by roughly 15 kJ/mol in 100 K, and these rates give no reliable activation energy."}, "known_errors": "These calculations missed their check against measurements, in every method. On 31 measured rates of molecules in water, ωB97M-V's barriers are 13 kJ/mol (17%) off on average, which is over a hundredfold in rate. It orders 49 of 53 clearly different pairs of molecules' rates rightly, but its differences are about as far off as the measured ones are large. Against 19 etch rates of Si, Ge and their compounds, each taken as one site's barrier, it's 27 kJ/mol (30%) off, and orders only 16 of 21 clear pairs rightly, so it doesn't predict selectivities. Its 22 activation energies are 30 kJ/mol (51%) too low on average. No molecule tested an oxidation, fluoride's attack on Si, or any bond of Si or Ge but Si–O, and nothing tested HfO₂, ZrO₂, a low-k film or any III–V compound but AlN. For Si–Si and Si–H bonds, ωB97M-V's barriers are 4 kJ/mol (5%) off on average against five etch rates of silicon, in baths with no oxidant. In our own tests, three new searches in place of the one, with an earlier and less thorough way of following them up, moved 102 barriers by 4 kJ/mol (6%) on average, 13 of them by over 10, and by at most 26. Converging and vibrating the structures again in a triple-zeta basis on every atom moved 21 smaller cases' barriers by 1.2 kJ/mol (1.4%) on average, and by at most 4. The forces leave out the grid's response. Adding it, on a finer grid, moved 34 structures' free energies by 0.3 kJ/mol on average (0.4% of a typical barrier), and by at most 3.", "separate_reactants": {"about": "The zero of every level is the cluster alone at 1 mol/L, and the etchant together with its waters at 1 mol/L, each in the continuum.", "cluster": {"centre": "Si2", "centre's_charge": 0.93, "centre's_neighbours": [{"atoms": "Si2–Si3", "group": "SiH₃, which leaves", "length_ang": 2.348, "bond_order": 0.98, "charge": 0.37}, {"atoms": "Si2–F1", "group": "F", "length_ang": 1.64, "bond_order": 0.6, "charge": -0.6, "hydrogen_bonds_accepted": 0, "angle_from_the_leaving_atom": 109}, {"atoms": "Si2–H4", "group": "H", "length_ang": 1.483, "bond_order": 0.92, "charge": -0.16, "angle_from_the_leaving_atom": 113}, {"atoms": "Si2–H5", "group": "H", "length_ang": 1.483, "bond_order": 0.92, "charge": -0.16, "angle_from_the_leaving_atom": 113}], "highest_filled_eV": -10.294, "lowest_empty_eV": 0.876}, "etchant_with_its_waters": {"molecules": "F⁻ + 3 H₂O", "highest_filled_eV": -11.043, "imaginary_modes_counted_as_real_per_cm": ["44i"]}}, "mechanism": "associative: the centre takes a new group, and the bond breaks afterwards", "lowest_path_found": [{"point": "the reactants' complex", "molecules": "Si₂H₅F + F⁻ + 3 H₂O", "free_energy_at_25_C_kJ_per_mol": {"ωB97M-V": 24.8, "PBE0-D3(BJ)": 29.5, "r²SCAN-D4": 23.7, "LC-ωPBE-D3(BJ)": 29.2, "CCSD(T)": 28.6, "ωB97M-V in C-PCM": 30.1}, "energy_without_thermal_terms_by_ωB97M-V_kJ_per_mol": -27.6, "centre": "Si2", "centre's_charge": 0.92, "centre's_neighbours": [{"atoms": "Si2–Si3", "group": "SiH₃, which leaves", "length_ang": 2.344, "bond_order": 0.97, "charge": 0.38}, {"atoms": "Si2–F1", "group": "F", "length_ang": 1.64, "bond_order": 0.6, "charge": -0.6, "hydrogen_bonds_accepted": 0, "angle_from_the_leaving_atom": 112}, {"atoms": "Si2–H8", "group": "H", "length_ang": 1.491, "bond_order": 0.9, "charge": -0.19, "angle_from_the_leaving_atom": 111}, {"atoms": "Si2–H9", "group": "H", "length_ang": 1.479, "bond_order": 0.92, "charge": -0.16, "angle_from_the_leaving_atom": 115}], "imaginary_modes_counted_as_real_per_cm": ["11i"]}, {"point": "held point 1", "what": "No lower saddle was found for this part, in which Si2–F4 forms. In its place this is the structure relaxed with Si2–F4 held apart, from which DFT falls to the bonded side when it's let go.", "force_left_on_that_bond_eV_per_ang": 0.11, "free_energy_at_25_C_kJ_per_mol": {"ωB97M-V": 30.5, "PBE0-D3(BJ)": 32.1, "r²SCAN-D4": 29.1, "LC-ωPBE-D3(BJ)": 31.3, "CCSD(T)": 33.3, "ωB97M-V in C-PCM": 35.4}, "energy_without_thermal_terms_by_ωB97M-V_kJ_per_mol": -23.6, "centre": "Si2", "centre's_charge": 0.91, "centre's_neighbours": [{"atoms": "Si2–Si3", "group": "SiH₃, which leaves", "length_ang": 2.351, "bond_order": 0.98, "charge": 0.36}, {"atoms": "Si2–F1", "group": "F", "length_ang": 1.647, "bond_order": 0.59, "charge": -0.6, "hydrogen_bonds_accepted": 0, "angle_from_the_leaving_atom": 106}, {"atoms": "Si2–F4", "group": "F", "length_ang": 3.276, "bond_order": 0.03, "charge": -0.69, "hydrogen_bonds_accepted": 3, "angle_from_the_leaving_atom": 83}, {"atoms": "Si2–H8", "group": "H", "length_ang": 1.481, "bond_order": 0.92, "charge": -0.16, "angle_from_the_leaving_atom": 114}, {"atoms": "Si2–H9", "group": "H", "length_ang": 1.48, "bond_order": 0.92, "charge": -0.16, "angle_from_the_leaving_atom": 115}]}, {"point": "intermediate 1", "what": "an adduct", "molecules": "Si₂H₅F₂⁻ + 3 H₂O", "free_energy_at_25_C_kJ_per_mol": {"ωB97M-V": -2.3, "PBE0-D3(BJ)": 5.3, "r²SCAN-D4": 0.1, "LC-ωPBE-D3(BJ)": 4.7, "CCSD(T)": 5.9, "ωB97M-V in C-PCM": -6.6}, "energy_without_thermal_terms_by_ωB97M-V_kJ_per_mol": -69.0, "centre": "Si2", "centre's_charge": 0.95, "centre's_neighbours": [{"atoms": "Si2–Si3", "group": "SiH₃, which leaves", "length_ang": 2.357, "bond_order": 0.95, "charge": 0.3}, {"atoms": "Si2–F1", "group": "F", "length_ang": 1.792, "bond_order": 0.41, "charge": -0.67, "hydrogen_bonds_accepted": 1, "angle_from_the_leaving_atom": 93}, {"atoms": "Si2–F4", "group": "F", "length_ang": 1.824, "bond_order": 0.38, "charge": -0.66, "hydrogen_bonds_accepted": 1, "angle_from_the_leaving_atom": 87}, {"atoms": "Si2–H8", "group": "H", "length_ang": 1.486, "bond_order": 0.91, "charge": -0.19, "angle_from_the_leaving_atom": 119}, {"atoms": "Si2–H9", "group": "H", "length_ang": 1.485, "bond_order": 0.9, "charge": -0.2, "angle_from_the_leaving_atom": 123}]}, {"point": "saddle 1", "what": "Between the two ends of its descents, Si2–Si3 breaks.", "unstable_mode_per_cm": "48i", "that_mode_mostly_changes": ["Si2–Si3"], "free_energy_at_25_C_kJ_per_mol": {"ωB97M-V": 54.3, "PBE0-D3(BJ)": 65.1, "r²SCAN-D4": 58.6, "LC-ωPBE-D3(BJ)": 79.9, "CCSD(T)": 61.6, "ωB97M-V in C-PCM": 47.4}, "energy_without_thermal_terms_by_ωB97M-V_kJ_per_mol": 1.9, "centre": "Si2", "centre's_charge": 1.44, "centre's_neighbours": [{"atoms": "Si2–Si3", "group": "SiH₃, which leaves", "length_ang": 3.441, "bond_order": 0.14, "charge": -0.28}, {"atoms": "Si2–F1", "group": "F", "length_ang": 1.62, "bond_order": 0.62, "charge": -0.58, "hydrogen_bonds_accepted": 0, "angle_from_the_leaving_atom": 73}, {"atoms": "Si2–F4", "group": "F", "length_ang": 1.63, "bond_order": 0.6, "charge": -0.59, "hydrogen_bonds_accepted": 0, "angle_from_the_leaving_atom": 174}, {"atoms": "Si2–H8", "group": "H", "length_ang": 1.461, "bond_order": 0.89, "charge": -0.18, "angle_from_the_leaving_atom": 78}, {"atoms": "Si2–H9", "group": "H", "length_ang": 1.461, "bond_order": 0.89, "charge": -0.18, "angle_from_the_leaving_atom": 75}]}, {"point": "intermediate 2", "what": "an intermediate with the bond broken and a new group on the centre", "molecules": "SiH₂F₂ + SiH₃⁻ + 3 H₂O", "free_energy_at_25_C_kJ_per_mol": {"ωB97M-V": 46.6, "PBE0-D3(BJ)": 59.5, "r²SCAN-D4": 53.0, "LC-ωPBE-D3(BJ)": 74.2, "CCSD(T)": 55.3, "ωB97M-V in C-PCM": 39.3}, "energy_without_thermal_terms_by_ωB97M-V_kJ_per_mol": -4.9, "centre": "Si2", "centre's_charge": 1.47, "centre's_neighbours": [{"atoms": "Si2–Si3", "group": "SiH₃, which leaves", "length_ang": 3.852, "bond_order": 0, "charge": -0.3}, {"atoms": "Si2–F1", "group": "F", "length_ang": 1.641, "bond_order": 0.58, "charge": -0.61, "hydrogen_bonds_accepted": 0, "angle_from_the_leaving_atom": 93}, {"atoms": "Si2–F4", "group": "F", "length_ang": 1.623, "bond_order": 0.62, "charge": -0.59, "hydrogen_bonds_accepted": 0, "angle_from_the_leaving_atom": 165}, {"atoms": "Si2–H8", "group": "H", "length_ang": 1.462, "bond_order": 0.88, "charge": -0.19, "angle_from_the_leaving_atom": 71}, {"atoms": "Si2–H9", "group": "H", "length_ang": 1.463, "bond_order": 0.88, "charge": -0.19, "angle_from_the_leaving_atom": 58}], "imaginary_modes_counted_as_real_per_cm": ["16i", "13i"]}, {"point": "held point 2", "what": "No clearly lower saddle was found for this part, in which Si2–O7 forms. So B3LYP-D4 held that bond at a series of lengths, and relaxed each structure from its neighbour, starting from an arrangement that the learned potential had searched for. This is that scan's highest point.", "scan's_lengths_ang": [1.95, 2.09, 2.25, 2.41, 2.56, 2.73, 2.89, 3.05, 3.21, 3.37], "scan's_B3LYP-D4_energies_above_a_minimum_with_the_bond_whole_kJ_per_mol": [6.6, 6.1, 8.4, 10.8, 12.6, 14.7, 16.7, 18.5, 19.6, 20.5], "free_energy_at_25_C_kJ_per_mol": {"ωB97M-V": 55.7, "PBE0-D3(BJ)": 66.9, "r²SCAN-D4": 62.4, "LC-ωPBE-D3(BJ)": 83.1, "CCSD(T)": 62.4, "ωB97M-V in C-PCM": 50.4}, "energy_without_thermal_terms_by_ωB97M-V_kJ_per_mol": -0.4, "centre": "Si2", "centre's_charge": 1.5, "centre's_neighbours": [{"atoms": "Si2–Si3", "group": "SiH₃, which leaves", "length_ang": 3.766, "bond_order": 0, "charge": -0.28}, {"atoms": "Si2–F1", "group": "F", "length_ang": 1.619, "bond_order": 0.63, "charge": -0.59, "hydrogen_bonds_accepted": 0, "angle_from_the_leaving_atom": 154}, {"atoms": "Si2–F4", "group": "F", "length_ang": 1.616, "bond_order": 0.63, "charge": -0.59, "hydrogen_bonds_accepted": 0, "angle_from_the_leaving_atom": 100}, {"atoms": "Si2–O7", "group": "OH₂", "length_ang": 3.368, "bond_order": 0.03, "charge": -0.84, "hydrogen_bonds_accepted": 0, "angle_from_the_leaving_atom": 65}, {"atoms": "Si2–H8", "group": "H", "length_ang": 1.463, "bond_order": 0.88, "charge": -0.18, "angle_from_the_leaving_atom": 56}, {"atoms": "Si2–H9", "group": "H", "length_ang": 1.463, "bond_order": 0.89, "charge": -0.18, "angle_from_the_leaving_atom": 72}]}, {"point": "intermediate 3", "what": "an intermediate with the bond broken and a new group on the centre", "molecules": "SiH₄OF₂ + SiH₃⁻ + 2 H₂O", "free_energy_at_25_C_kJ_per_mol": {"ωB97M-V": 43.1, "PBE0-D3(BJ)": 51.6, "r²SCAN-D4": 44.8, "LC-ωPBE-D3(BJ)": 68.9, "CCSD(T)": 53.5, "ωB97M-V in C-PCM": 34.2}, "energy_without_thermal_terms_by_ωB97M-V_kJ_per_mol": -20.7, "centre": "Si2", "centre's_charge": 1.46, "centre's_neighbours": [{"atoms": "Si2–Si3", "group": "SiH₃, which leaves", "length_ang": 5.689, "bond_order": 0, "charge": -0.28}, {"atoms": "Si2–F1", "group": "F", "length_ang": 1.645, "bond_order": 0.59, "charge": -0.61, "hydrogen_bonds_accepted": 0, "angle_from_the_leaving_atom": 47}, {"atoms": "Si2–F4", "group": "F", "length_ang": 1.695, "bond_order": 0.51, "charge": -0.66, "hydrogen_bonds_accepted": 0, "angle_from_the_leaving_atom": 140}, {"atoms": "Si2–O7", "group": "OH₂", "length_ang": 1.942, "bond_order": 0.39, "charge": -0.73, "hydrogen_bonds_accepted": 0, "angle_from_the_leaving_atom": 41}, {"atoms": "Si2–H8", "group": "H", "length_ang": 1.474, "bond_order": 0.86, "charge": -0.23, "angle_from_the_leaving_atom": 101}, {"atoms": "Si2–H9", "group": "H", "length_ang": 1.474, "bond_order": 0.86, "charge": -0.23, "angle_from_the_leaving_atom": 106}]}, {"point": "saddle 2", "what": "Between the two ends of its descents, H14 moves from O5 to O6 and H15 moves from O6 to Si3.", "unstable_mode_per_cm": "650i", "that_mode_mostly_changes": ["O5–H14", "O6–H14"], "free_energy_at_25_C_kJ_per_mol": {"ωB97M-V": 48.4, "PBE0-D3(BJ)": 51.9, "r²SCAN-D4": 39.6, "LC-ωPBE-D3(BJ)": 67.9, "CCSD(T)": 63.4, "ωB97M-V in C-PCM": 41.1}, "energy_without_thermal_terms_by_ωB97M-V_kJ_per_mol": -3.6, "centre": "Si2", "centre's_charge": 1.47, "centre's_neighbours": [{"atoms": "Si2–Si3", "group": "SiH₃, which leaves", "length_ang": 6.056, "bond_order": 0, "charge": -0.2}, {"atoms": "Si2–F1", "group": "F", "length_ang": 1.734, "bond_order": 0.46, "charge": -0.69, "hydrogen_bonds_accepted": 0, "angle_from_the_leaving_atom": 85}, {"atoms": "Si2–F4", "group": "F", "length_ang": 1.739, "bond_order": 0.46, "charge": -0.69, "hydrogen_bonds_accepted": 0, "angle_from_the_leaving_atom": 92}, {"atoms": "Si2–O5", "group": "OH", "length_ang": 1.719, "bond_order": 0.6, "charge": -0.79, "hydrogen_bonds_accepted": 1, "angle_from_the_leaving_atom": 3}, {"atoms": "Si2–H8", "group": "H", "length_ang": 1.484, "bond_order": 0.85, "charge": -0.25, "angle_from_the_leaving_atom": 119}, {"atoms": "Si2–H9", "group": "H", "length_ang": 1.485, "bond_order": 0.85, "charge": -0.25, "angle_from_the_leaving_atom": 118}], "other_changing_bonds": [{"atoms": "Si3–H15", "length_ang": 2.114, "bond_order": 0.3}, {"atoms": "O5–H14", "length_ang": 1.212, "bond_order": 0.41}, {"atoms": "O6–H14", "length_ang": 1.201, "bond_order": 0.43}, {"atoms": "O6–H15", "length_ang": 1.068, "bond_order": 0.59}]}, {"point": "the products' complex", "molecules": "SiH₃OF₂⁻ + SiH₄ + 2 H₂O", "free_energy_at_25_C_kJ_per_mol": {"ωB97M-V": -108.6, "PBE0-D3(BJ)": -82.7, "r²SCAN-D4": -99.3, "LC-ωPBE-D3(BJ)": -90.8, "CCSD(T)": -100.7, "ωB97M-V in C-PCM": -113.7}, "energy_without_thermal_terms_by_ωB97M-V_kJ_per_mol": -170.5, "centre": "Si2", "centre's_charge": 1.45, "centre's_neighbours": [{"atoms": "Si2–Si3", "group": "SiH₄, which leaves", "length_ang": 4.098, "bond_order": 0, "charge": 0.56}, {"atoms": "Si2–F1", "group": "F", "length_ang": 1.75, "bond_order": 0.45, "charge": -0.69, "hydrogen_bonds_accepted": 0}, {"atoms": "Si2–F4", "group": "F", "length_ang": 1.763, "bond_order": 0.43, "charge": -0.65, "hydrogen_bonds_accepted": 1}, {"atoms": "Si2–O5", "group": "OH", "length_ang": 1.697, "bond_order": 0.67, "charge": -0.89, "hydrogen_bonds_accepted": 1}, {"atoms": "Si2–H8", "group": "H", "length_ang": 1.485, "bond_order": 0.83, "charge": -0.26}, {"atoms": "Si2–H9", "group": "H", "length_ang": 1.485, "bond_order": 0.85, "charge": -0.24}], "imaginary_modes_counted_as_real_per_cm": ["18i"]}], "barrier": {"at_25_C_kJ_per_mol": {"ωB97M-V": 58.0, "PBE0-D3(BJ)": 66.9, "r²SCAN-D4": 62.4, "LC-ωPBE-D3(BJ)": 83.1, "CCSD(T)": 63.4, "ωB97M-V in C-PCM": 57.1}, "range_over_the_methods_kJ_per_mol": 26.0, "that_range_as_percent_of_ωB97M-V's_barrier": 45, "by_ωB97M-V_it_runs": "from intermediate 1 to held point 2", "its_parts_by_ωB97M-V_kJ_per_mol": {"energy_in_a_vacuum": 48.1, "the_continuum": 20.5, "zero_point_energy": -8.7, "thermal_enthalpy": 0.2, "minus_T_times_entropy": -2.2}, "the_same_rise_by_the_structures'_B3LYP-D4_kJ_per_mol": 73.8}, "rates": [{"celsius": 25, "barrier_by_ωB97M-V_kJ_per_mol": 58.0, "log10_of_the_rate_per_second_with_1_mol_per_L_of_etchant": {"ωB97M-V": 2.6, "PBE0-D3(BJ)": 1.1, "r²SCAN-D4": 1.9, "LC-ωPBE-D3(BJ)": -1.8, "CCSD(T)": 1.7, "ωB97M-V in C-PCM": 2.8}, "log10_of_the_dilute_rate_constant_from_the_separate_reactants_by_ωB97M-V_L_per_mol_s": 3.0}, {"celsius": 80, "barrier_by_ωB97M-V_kJ_per_mol": 65.2, "log10_of_the_rate_per_second_with_1_mol_per_L_of_etchant": {"ωB97M-V": 3.2, "PBE0-D3(BJ)": 1.6, "r²SCAN-D4": 2.2, "LC-ωPBE-D3(BJ)": -0.8, "CCSD(T)": 1.9, "ωB97M-V in C-PCM": 4.0}}], "another_path": {"mechanism": "associative: the centre takes a new group, and the bond breaks afterwards", "points": ["the reactants' complex", "held point 1", "intermediate 1", {"point": "saddle 3", "what": "Between the two ends of its descents, Si2–O7 forms and Si2–Si3 breaks.", "unstable_mode_per_cm": "65i", "that_mode_mostly_changes": ["Si2–Si3", "Si2–O7"], "free_energy_at_25_C_kJ_per_mol": {"ωB97M-V": 61.8, "PBE0-D3(BJ)": 72.0, "r²SCAN-D4": 66.5, "LC-ωPBE-D3(BJ)": 85.7, "CCSD(T)": 68.2, "ωB97M-V in C-PCM": 58.0}, "energy_without_thermal_terms_by_ωB97M-V_kJ_per_mol": 11.5, "centre": "Si2", "centre's_charge": 1.4, "centre's_neighbours": [{"atoms": "Si2–Si3", "group": "SiH₃, which leaves", "length_ang": 3.232, "bond_order": 0.23, "charge": -0.24}, {"atoms": "Si2–F1", "group": "F", "length_ang": 1.639, "bond_order": 0.58, "charge": -0.61, "hydrogen_bonds_accepted": 0, "angle_from_the_leaving_atom": 172}, {"atoms": "Si2–F4", "group": "F", "length_ang": 1.633, "bond_order": 0.59, "charge": -0.57, "hydrogen_bonds_accepted": 1, "angle_from_the_leaving_atom": 73}, {"atoms": "Si2–O7", "group": "OH₂", "length_ang": 3.218, "bond_order": 0.04, "charge": -0.83, "hydrogen_bonds_accepted": 0, "angle_from_the_leaving_atom": 107}, {"atoms": "Si2–H8", "group": "H", "length_ang": 1.461, "bond_order": 0.89, "charge": -0.18, "angle_from_the_leaving_atom": 80}, {"atoms": "Si2–H9", "group": "H", "length_ang": 1.461, "bond_order": 0.88, "charge": -0.18, "angle_from_the_leaving_atom": 79}]}, "intermediate 3", "saddle 2", "the products' complex"], "barrier_at_25_C_kJ_per_mol": {"ωB97M-V": 64.0, "PBE0-D3(BJ)": 72.0, "r²SCAN-D4": 66.5, "LC-ωPBE-D3(BJ)": 85.7, "CCSD(T)": 68.2, "ωB97M-V in C-PCM": 64.7}}, "other_minima": [{"point": "intermediate 4", "what": "an adduct", "molecules": "Si₂H₇OF + F⁻ + 2 H₂O", "free_energy_at_25_C_kJ_per_mol": {"ωB97M-V": 33.1, "PBE0-D3(BJ)": 32.6, "r²SCAN-D4": 29.1, "LC-ωPBE-D3(BJ)": 35.0, "CCSD(T)": 43.1, "ωB97M-V in C-PCM": 24.2}, "energy_without_thermal_terms_by_ωB97M-V_kJ_per_mol": -37.3, "centre": "Si2", "centre's_charge": 0.91, "centre's_neighbours": [{"atoms": "Si2–Si3", "group": "SiH₃, which leaves", "length_ang": 2.355, "bond_order": 0.96, "charge": 0.32}, {"atoms": "Si2–F1", "group": "F", "length_ang": 1.74, "bond_order": 0.45, "charge": -0.68, "hydrogen_bonds_accepted": 0, "angle_from_the_leaving_atom": 92}, {"atoms": "Si2–O6", "group": "OH₂", "length_ang": 2.016, "bond_order": 0.35, "charge": -0.76, "hydrogen_bonds_accepted": 0, "angle_from_the_leaving_atom": 92}, {"atoms": "Si2–H8", "group": "H", "length_ang": 1.482, "bond_order": 0.91, "charge": -0.19, "angle_from_the_leaving_atom": 120}, {"atoms": "Si2–H9", "group": "H", "length_ang": 1.483, "bond_order": 0.91, "charge": -0.19, "angle_from_the_leaving_atom": 120}], "imaginary_modes_counted_as_real_per_cm": ["16i"]}], "net_reaction": {"about": "That bond's reaction with the neutral reagent, between separate molecules in the continuum with no explicit water, each at 1 mol/L but for water, which is pure. Against eight measured equilibria, ωB97M-V's net reactions are 28 kJ/mol (109%) too favourable for the four in which HF replaces a borate's OH, and 6 (47%) off on average for the rest. Against the NBS tables (Wagman et al., J. Phys. Chem. Ref. Data 11, Suppl. 2, 1982), ωB97M-V in SMD hydrates a lone HF 14 kJ/mol (43%) too weakly, and a water 4 kJ/mol (16%) too strongly, which by itself makes the side with HF too high.", "smiles": "F + F[SiH2][SiH3] >> F[SiH2]F + [SiH4]", "free_energy_at_25_C_kJ_per_mol": {"ωB97M-V": -147.7, "PBE0-D3(BJ)": -125.5, "r²SCAN-D4": -142.9, "LC-ωPBE-D3(BJ)": -132.2, "CCSD(T)": -144.3, "ωB97M-V in C-PCM": -149.1}, "energy_without_thermal_terms_by_ωB97M-V_kJ_per_mol": -142.9}, "other_saddles_or_held_points": {"about": "These are the structures' own B3LYP-D4 energies, with no thermal terms, above the reactants' complex. None is on the paths above.", "list": [{"between": ["the reactants' complex", "intermediate 4"], "is_a_saddle": false, "energy_kJ_per_mol": 5.3, "changing_bonds_ang": ["Si–O 3.37"]}, {"between": ["intermediate 4", "intermediate 1"], "is_a_saddle": true, "energy_kJ_per_mol": 18.2, "changing_bonds_ang": ["Si–F 3.21", "Si–O 3.93"]}, {"between": ["the reactants' complex", "an adduct"], "is_a_saddle": false, "energy_kJ_per_mol": 26.2, "changing_bonds_ang": ["Si–O 3.37"]}, {"between": ["intermediate 3", "an adduct"], "is_a_saddle": true, "energy_kJ_per_mol": 55.1, "changing_bonds_ang": ["Si–Si 3.23"]}, {"between": ["intermediate 1", "an adduct"], "is_a_saddle": true, "energy_kJ_per_mol": 77.2, "changing_bonds_ang": ["Si–F 1.95", "F–H 1.38", "O–H 1.50", "O–H 1.34", "O–H 1.04", "O–H 1.11", "O–H 1.05"]}]}, "starts_in_the_search": 7908, "doubts": ["Some of these results are doubtful; see the notes after them."], "series": ["Si–SiH₃, with H or F on the centre, in which what changes is the number of F groups on the centre", "SiH₂F–SiH₃ with each etchant"], "structures_ang": {"the separate cluster": ["F 0.768 0.328 -2.106", "Si 0.997 -0.154 -0.556", "Si -1.007 0.138 0.632", "H 2.106 0.674 -0.023", "H 1.417 -1.574 -0.622", "H -2.090 -0.667 0.011", "H -0.794 -0.316 2.031", "H -1.397 1.571 0.634"], "the reactants' complex": ["F 2.387 -0.238 0.070", "Si 1.534 0.142 -1.278", "Si 0.058 1.923 -0.896", "F -0.420 -0.558 0.555", "O 0.365 -3.040 0.731", "O -2.925 -0.706 -0.118", "O 0.216 0.460 2.861", "H 2.603 0.544 -2.237", "H 0.912 -1.092 -1.804", "H 0.462 3.092 -1.729", "H 0.102 2.357 0.523", "H -1.331 1.570 -1.280", "H 0.076 -2.092 0.644", "H 0.680 -3.283 -0.151", "H -3.085 0.059 -0.691", "H -1.963 -0.630 0.132", "H -0.028 0.088 1.969", "H 0.356 1.404 2.698"], "held point 1": ["F 1.684 0.218 2.822", "Si 0.900 0.128 1.377", "Si -1.224 1.073 1.722", "F -0.278 -0.373 -1.639", "O 1.970 -1.592 -2.056", "O -1.921 -1.933 -0.380", "O -0.015 2.184 -1.951", "H 1.744 0.885 0.424", "H 0.885 -1.312 1.036", "H -1.046 2.404 2.362", "H -1.966 1.245 0.451", "H -2.010 0.210 2.642", "H 2.238 -1.952 -1.198", "H 1.105 -1.126 -1.876", "H -1.390 -2.371 0.300", "H -1.280 -1.331 -0.854", "H -0.111 1.200 -1.814", "H 0.713 2.444 -1.369"], "intermediate 1": ["F -1.099 1.528 -1.780", "Si -0.099 1.683 -0.302", "Si -1.711 0.600 1.034", "F 0.951 1.775 1.187", "O -1.129 -1.231 -2.276", "O 1.966 -0.707 1.530", "O 0.767 -2.251 -0.454", "H -0.116 3.165 -0.395", "H 1.001 0.953 -0.984", "H -2.065 1.449 2.209", "H -2.986 0.281 0.331", "H -1.189 -0.681 1.591", "H -1.138 -0.258 -2.184", "H -0.449 -1.542 -1.637", "H 2.926 -0.677 1.406", "H 1.670 0.229 1.453", "H 1.200 -1.681 0.227", "H 1.501 -2.635 -0.957"], "saddle 1": ["F 2.579 1.053 -0.075", "Si 1.306 0.251 0.524", "Si 0.699 0.761 -2.824", "F 1.753 0.042 2.078", "O -1.268 -1.350 1.436", "O -0.891 0.067 3.772", "O -1.880 -0.530 -1.087", "H 0.145 1.138 0.555", "H 1.251 -1.084 -0.067", "H 1.195 2.204 -2.856", "H 0.081 0.745 -4.222", "H 2.018 0.091 -3.195", "H -1.515 -1.069 0.518", "H -0.894 -2.239 1.347", "H 0.054 0.283 3.752", "H -1.037 -0.429 2.934", "H -2.523 0.196 -1.061", "H -1.072 -0.130 -1.529"], "intermediate 2": ["F 2.933 1.004 0.404", "Si 1.557 0.154 0.681", "Si 0.273 0.616 -2.921", "F 1.880 -0.389 2.176", "O -0.519 -1.063 1.156", "O -1.428 0.269 3.421", "O -2.079 -0.730 -0.994", "H 0.529 1.193 0.680", "H 1.632 -0.918 -0.312", "H 1.335 1.400 -2.148", "H 0.102 1.627 -4.056", "H 1.244 -0.311 -3.652", "H -1.139 -0.970 0.377", "H -0.387 -2.017 1.274", "H -0.634 0.704 3.765", "H -1.114 -0.219 2.625", "H -2.761 -0.055 -0.846", "H -1.423 -0.295 -1.631"], "held point 2": ["F 2.253 -1.642 -2.150", "Si 1.360 -1.824 -0.812", "Si -0.732 -0.575 2.059", "F 0.918 -3.378 -0.843", "O -0.443 2.027 -1.646", "O -2.562 1.051 -0.205", "O 1.762 1.434 -0.062", "H 0.164 -0.998 -0.973", "H 2.250 -1.619 0.330", "H 0.636 0.113 2.169", "H -0.807 -1.010 3.521", "H -0.176 -1.897 1.515", "H -0.585 2.982 -1.731", "H -1.236 1.694 -1.153", "H -3.050 0.372 -0.698", "H -2.112 0.543 0.539", "H 1.383 1.066 0.755", "H 0.977 1.660 -0.614"], "intermediate 3": ["F 1.458 -0.135 -1.705", "Si 2.281 1.114 -1.019", "Si -2.626 -1.456 0.275", "F 3.478 1.102 -2.220", "O 0.694 -1.035 1.856", "O -1.543 1.620 -0.375", "O 0.934 1.167 0.379", "H 1.800 2.464 -1.365", "H 3.215 0.750 0.061", "H -2.794 -2.525 -0.803", "H -1.606 -2.250 1.109", "H -3.839 -1.852 1.114", "H 1.384 -1.689 1.659", "H -0.141 -1.459 1.566", "H -1.601 1.754 -1.335", "H -1.952 0.707 -0.219", "H 0.867 0.342 0.945", "H -0.007 1.379 0.077"], "saddle 2": ["F 3.352 0.412 -0.084", "Si 2.320 1.439 -1.026", "Si -2.224 -1.695 1.464", "F 1.214 2.426 -1.935", "O 0.979 0.602 -0.353", "O 0.913 -1.288 1.144", "O -1.582 1.175 -0.796", "H 2.833 2.638 -0.317", "H 2.914 0.918 -2.283", "H -3.033 -0.664 0.671", "H -2.938 -2.933 0.945", "H -2.967 -1.545 2.782", "H 0.044 0.864 -0.592", "H 0.989 -0.355 0.390", "H -0.128 -1.476 1.288", "H 1.267 -2.078 0.698", "H -2.078 0.505 -0.285", "H -1.876 1.055 -1.712"], "the products' complex": ["F 2.232 1.652 1.023", "Si 2.019 0.068 0.311", "Si -1.390 1.950 -0.966", "F 1.817 -1.530 -0.407", "O 0.917 -0.372 1.524", "O -1.542 -1.542 1.156", "O -0.583 -2.508 -1.308", "H 1.491 0.684 -0.933", "H 3.462 -0.224 0.511", "H -0.413 2.819 -1.666", "H -2.746 2.544 -1.093", "H -1.036 1.855 0.470", "H 0.785 0.335 2.174", "H -1.085 -2.224 -0.514", "H -2.186 -0.821 1.097", "H -0.672 -1.094 1.298", "H 0.321 -2.191 -1.102", "H -1.390 0.600 -1.576"], "saddle 3": ["F -2.174 -0.707 1.788", "Si -0.839 -0.515 0.856", "Si 1.622 -0.481 -1.238", "F -1.037 -1.794 -0.138", "O 1.813 1.827 1.226", "O -2.110 -1.985 -2.839", "O -0.445 2.013 2.808", "H 0.270 -0.743 1.779", "H -1.085 0.739 0.147", "H 0.797 -0.550 -2.515", "H 2.072 -1.935 -1.191", "H 2.891 0.106 -1.850", "H 1.994 2.632 0.715", "H 1.668 1.123 0.534", "H -1.733 -1.920 -1.945", "H -2.981 -2.385 -2.703", "H 0.361 2.014 2.239", "H -1.084 2.559 2.327"], "intermediate 4": ["F 1.204 1.525 3.241", "Si 1.185 0.617 1.757", "Si -1.095 1.084 1.396", "F -0.252 -2.390 -0.067", "O -1.298 -1.447 -2.216", "O 1.301 -0.493 0.078", "O 0.499 0.616 -2.282", "H 1.576 -0.648 2.424", "H 2.220 1.458 1.109", "H -1.375 2.529 1.636", "H -1.593 0.754 0.034", "H -1.932 0.324 2.369", "H -2.191 -1.135 -2.005", "H -0.191 -0.093 -2.363", "H 1.121 -0.007 -0.768", "H 0.666 -1.314 0.049", "H 1.102 0.469 -3.026", "H -0.949 -1.850 -1.364"]}, "notes_on_the_results": {"doubts": ["The highest point of the climb is held point 2, and no saddle, so the barrier is only a rough one."]}, "run_times": ["search by a learned potential (OrbMol-v2) plus a model of solvation, 4 runs (10 to 18 atoms): 97 to 1,027 s each on 16 vCPUs (AMD EPYC, Intel Xeon).", "convergence of saddles, with the descents to their ends, by B3LYP-D4 in C-PCM water, in PySCF, 13 runs (18 atoms): 109 to 1,037 s each on 4 vCPUs (AMD EPYC).", "relaxation of the lowest candidates by B3LYP-D4 in C-PCM water, in PySCF, 12 runs (2 to 18 atoms): 12 to 373 s each on 4 vCPUs (AMD EPYC, Intel Xeon).", "vibrations by B3LYP-D4 in C-PCM water, in PySCF, 12 runs (18 atoms): 168 to 228 s each on 16 vCPUs (AMD EPYC, Intel Xeon).", "def2-TZVPD single points in PySCF, in four functionals in SMD water, and in ωB97M-V also in C-PCM and a vacuum, 19 runs (2 to 18 atoms): 11 to 383 s each on 4 vCPUs (AMD EPYC, Intel Xeon).", "relaxed scan of a bond by B3LYP-D4 in C-PCM water, in PySCF (18 atoms): 389 s on 4 vCPUs (AMD EPYC).", "search by a learned potential (OrbMol-v2) plus a model of solvation, 4 runs (2 to 8 atoms): 11 to 25 s each on 4 vCPUs (AMD EPYC).", "vibrations by B3LYP-D4 in C-PCM water, in PySCF, 5 runs (2 to 10 atoms): 7 to 75 s each on 4 vCPUs (AMD EPYC, Intel Xeon)."]}